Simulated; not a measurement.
{"formula": "Sr2GdRuO6", "space_group": "P2_1/c", "property": "Mössbauer parameters", "of": {"nucleus": "99Ru"}, "method": {"name": "r²SCAN", "program": "dft", "known_error": "In our tests its isomer shifts missed 11 measured ones by 0.06 mm/s on average, of a range of 1.9."}, "notes": ["The parameters are for atoms at rest. Velocities are for the γ ray of 89.4 keV. The coupling is eQVzz, for the excited level's tabulated quadrupole moment Q of +231 mb (Stone, IAEA, INDC(NDS)-0833, 2021).", "The hyperfine field rests on the calculated magnetic order, leaves out its orbital and dipolar parts, which can be as large, and isn't given as a value. In our tests on two oxides, with parallel spins, it was 0.9 and 2.9 times the measured one.", "The isomer shift is against Ru metal, from the density at the nucleus by a straight line that is fitted to the measured shifts of 11 sites. Four of those are complex ions, which we calculated in salts of our own choice. We haven't compared this nucleus's calculated couplings with measured ones.", "Spin–orbit coupling is left out, which can move the gradients at and beside Gd. In our tests it moved some heavy elements' by next to nothing, and Bi's in Bi₂Se₃ by over half.", "The gradients are those of the magnetic state, whose order, uneven filling of the orbitals or slight distortion can give a site a gradient or an asymmetry that the structure's symmetry forbids.", "The gradient at Ru depends on how its open d shell is filled, which spin–orbit coupling, left out here, can change. In our tests on four salts of Fe with nearly degenerate d orbitals, the splittings were mostly 1.6 to 3 times too large.", "Where the asymmetry is near 1, the signs and Vzz's axis say little.", "A range runs over a site's atoms, which the magnetic state makes differ.", "The remaining notes are on the crystal's structure and ground state.", "r²SCAN can choose the wrong magnetic order, or give one to a crystal that really has none."], "caution": "The crystal's structure or ground state is in some doubt; see the notes after the results.", "structure": {"cell": {"a": 5.792, "b": 5.852, "c": 10.013, "beta": 124.9}, "sites": [["Sr", "4e", 0.2596, 0.0374, 0.7507], ["Gd", "2a", 0, 0, 0], ["Ru", "2d", 0.5, 0, 0.5], ["O", "4e", 0.1922, 0.0203, 0.2689], ["O", "4e", 0.2713, 0.6959, 0.0397], ["O", "4e", 0.3498, 0.23, 0.0422]], "relaxed_in": "r²SCAN", "starting_structure": "a calculated one from the Materials Project"}, "values": {"sites": {"Ru": {"isomer_shift_mm_per_s": 0.07, "quadrupole_coupling_mm_per_s": {"from": 0.04, "to": 0.06}, "Vzz_1e21_V_per_m2": {"from": 0.53, "to": 0.75}, "asymmetry": {"from": 0.65, "to": 0.98}, "contact_hyperfine_field_T": null}}}, "ground_state": {"method": "r²SCAN", "program": "dft", "energy_above_hull_meV_per_atom": 0, "magnetic_order": "antiferromagnetic"}, "notes_on_the_results": {"notes": ["At Ru the asymmetry is so near 1 that the quadrupole coupling and Vzz have no sign.", "At Ru the calculation gives a contact hyperfine field of size 49.8 T.", "By Löwdin's projections, Ru's d orbitals hold 5.92 electrons, and dxy + dx²−y² − (dxz + dyz)/2 − dz² is 0.00, with z along the axis of Vzz. These counts move charge from anions to cations, so they compare only between sites with like neighbours, and to about 0.03 electron. A positive imbalance makes Vzz more positive, but uneven p orbitals, which aren't counted, often outweigh it.", "The remaining notes are on the crystal's structure and ground state.", "In rougher runs, whose k-points may differ, another magnetic order has nearly the lowest one's energy, and a gap in r²SCAN that is about 0.4 eV wider.", "Without a U, the gap in r²SCAN of a compound with moments on an open d shell can be several times too narrow.", "The ground state leaves out spin–orbit coupling, which is strong on Ru, and can change or remove the moments, and with them the order and any gap."]}, "run_times": {"this_property": ["r²SCAN single point with electric field gradients (40 atoms, 80 k-points, spin-polarised): 1.9 min on 16 vCPUs (AMD EPYC).", "r²SCAN single point (40 atoms, 80 k-points, spin-polarised): 2.4 min on 16 vCPUs (AMD EPYC).", "Together these used 70 vCPU-minutes."]}}